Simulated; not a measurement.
{"formula": "Cu2CdSnTe4", "space_group": "I-42m", "property": "surface energy and band edges", "of": {"face": "(1 1 0)", "terminations": ["Cu2Te2, with CdSnTe2 at 2.20 Å beneath it as cut", "CdSnTe2, with Cu2Te2 at 2.20 Å beneath it as cut"]}, "method": {"name": "r²SCAN+rVV10 on a slab, with HSE06 for the band edges that are marked so", "program": "dft", "known_error": "In our tests on ten faces, ionisation energies were on average 0.4 eV off in HSE06 and 0.8 in r²SCAN, and up to 1.1 and 1.7 too low (MgO), and seven faces' affinities 0.3 and 0.4 eV off on average, and up to 0.9 and 1.2; the surface energy is untested."}, "notes": ["The band edges given are the crystal's own.", "The surface stress is rough: in our test on one face of a metal, it went from 0.8 to 1.9 N/m with the mesh and the thickness.", "The cut breaks 3.7 Cu–Te (2.57 Å), 1.8 Cd–Te (2.82 Å) and 1.8 Sn–Te (2.79 Å) bonds per nm², for the two new faces together.", "The slab's two sides differ, so its energy and stress are their means, and any pair of numbers is in the order of the terminations.", "The slab is bare and stoichiometric. A learned potential (PET-OMat) chose its cut and starting positions, from which r²SCAN+rVV10 relaxed it, with its middle held. A reconstruction may have been missed.", "The remaining notes are on the crystal's structure and ground state.", "r²SCAN+rVV10 puts Cu's and Ag's filled d levels too high, so such a compound's gap is typically 0.6 to 1.1 eV too narrow, and can close.", "With spin–orbit coupling a gap in r²SCAN+rVV10 is usually too narrow, so it needn't be nearer the real one than the gap without."], "caution": "Some of these results are doubtful; see the notes after them.", "values": {"mean_surface_energy_J_per_m2": 0.5, "ionisation_energy_eV": [5.22, 5.09], "electron_affinity_eV": [5.03, 4.9], "ionisation_energy_hse06_eV": [5.6, 5.36], "electron_affinity_hse06_eV": [4.89, 4.66], "work_function_eV": [5.27, 5.13], "mean_tensile_surface_stress_averaged_over_directions_N_per_m": 0.6, "outer_atoms_move_out_from_slab_middle_A": [{"Te": {"least": 0.06, "greatest": 0.28}, "Cu": -0.58}, {"Sn": 0.32, "Te": 0.07, "Cd": -0.55}]}, "structure": {"cell": {"a": 6.218, "c": 12.3}, "sites": [["Cu", "4d", 0, 0.5, 0.25], ["Cd", "2a", 0, 0, 0], ["Sn", "2b", 0, 0, 0.5], ["Te", "8i", 0.2479, 0.2479, 0.358]], "relaxed_in": "r²SCAN+rVV10", "starting_structure": "a calculated one from the Materials Project", "slab": {"atoms": 40, "thickness_A": 22.0, "surface_cell": {"a": 7.56, "b": 7.56, "gamma": 108.9}}}, "ground_state": {"method": "r²SCAN+rVV10", "program": "dft", "energy_above_hull_meV_per_atom": 12, "magnetic_order": "none"}, "notes_on_the_results": {"notes": ["The slab has no gap, because its faces have states of their own or charge passes between them. Moments or a larger reconstruction could open a gap and lower the energy.", "HSE06 was run on a mesh that is coarse for a slab with no gap, so its band edges are less sure.", "The values leave out spin–orbit coupling, which takes the crystal's gap from 0.19 to 0.00 eV, and can move both band edges. If it inverts the bands, the real face may have states that cross the gap."]}, "run_times": {"this_property": ["The learned potential PET-OMat, first guess at the structure, which DFT may not use (8 atoms): 9 s on 4 vCPUs (AMD EPYC).", "The learned potential PET-OMat, screening and relaxations of candidate slabs, 4 runs (at most 128 atoms): from 34 s (1 face) to 5.0 min (13 faces) on 16 vCPUs, summing to 7.4 min.", "r²SCAN+rVV10 relaxation in a fixed cell, 7 runs (cell with vacuum): from 3.0 min (24 atoms, 9 k-points, 5 steps) to 27 min (64 atoms, 8 k-points, 5 steps) on 16 vCPUs, summing to 77 min.", "r²SCAN+rVV10 single point, 13 runs: from 69 s (8 atoms, 960 k-points) to 11 min (40 atoms, 56 k-points, cell with vacuum) on 16 vCPUs, summing to 57 min.", "r²SCAN+rVV10 single point, 6 runs: from 47 s (8 atoms, 128 k-points) to 4.5 min (24 atoms, 9 k-points, cell with vacuum) on 4 vCPUs (Intel Xeon), summing to 13 min.", "r²SCAN+rVV10 single point with band energies, 2 runs (cell with vacuum): 4.2 min (32 atoms, 25 k-points, bands at 16 k-points) and 25 min (64 atoms, 15 k-points, bands at 14 k-points) on 16 vCPUs.", "r²SCAN+rVV10 single point with band energies (8 atoms, 75 k-points, bands at 1 k-point): 29 s on 4 vCPUs (Intel Xeon).", "HSE06 single point with band energies, 2 runs (8 atoms, 75 k-points): 53 s (bands at 2 k-points) and 91 s (bands at 3 k-points) on 16 vCPUs.", "HSE06 single point, 3 runs: from 42 s (8 atoms, 75 k-points) to 10 min (24 atoms, 9 k-points, cell with vacuum) on 16 vCPUs, summing to 16 min.", "HSE06 single point (48 atoms, 6 k-points, cell with vacuum): 3.3 h on 32 vCPUs (AMD EPYC).", "Together these used 158 vCPU-hours.", "These runs were for 4 cuts of its faces together."]}}